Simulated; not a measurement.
{"formula": "Cu2MnGeS4", "space_group": "Pmn2_1", "property": "effective masses", "method": {"name": "r²SCAN without spin–orbit coupling or phonons, as the bare bands' conductivity masses, averaged over each edge's carriers at 300 K", "program": "The DFT code and BoltzTraP2 26.3.1", "known_error": "We have no test on magnets, whose masses depend strongly on the functional."}, "notes": ["A carrier's mass is the harmonic mean over directions.", "The distance to the next band is the least at one k-point, among the states within 0.1 eV of the edge.", "The masses are averaged over magnetic domains.", "The moments are held in their order, which a real crystal may have lost at 300 K. Another order, even of nearly the same energy, can halve or double a heavy mass.", "The remaining notes are on the crystal's structure and ground state.", "r²SCAN can choose the wrong magnetic order, or give one to a crystal that really has none."], "caution": "Some of these results are doubtful; see the notes after them.", "values": {"electron_mass_mₑ": 0.76, "electron_masses_by_direction_mₑ": {"along a": 0.56, "along c": 0.62, "along b": 1.7}, "electron_density_of_states_mass_mₑ": 0.66, "effective_density_of_conduction_states_at_300_K_per_cm3": 1.3e+19, "distance_to_the_next_conduction_band_of_its_spin_eV": 0.24, "hole_mass_mₑ": 1.6, "hole_masses_by_direction_mₑ": {"along a": 0.87, "along b": 2.5, "along c": 2.7}, "hole_density_of_states_mass_mₑ": 1.8, "effective_density_of_valence_states_at_300_K_per_cm3": 5.8e+19, "distance_to_the_next_valence_band_of_its_spin_eV": 0.0}, "structure": {"cell": {"a": 7.569, "b": 6.467, "c": 6.216}, "sites": [["Cu", "4b", 0.2496, 0.1734, 0], ["Mn", "2a", 0, 0.3399, 0.494], ["Ge", "2a", 0, 0.6731, 0.9935], ["S", "2a", 0, 0.343, 0.8823], ["S", "2a", 0, 0.6866, 0.3552], ["S", "4b", 0.2385, 0.8402, 0.8669]], "relaxed_in": "r²SCAN", "starting_structure": "a calculated one from the Materials Project"}, "ground_state": {"method": "r²SCAN", "program": "dft", "energy_above_hull_meV_per_atom": 0, "magnetic_order": "antiferromagnetic"}, "notes_on_the_results": {"notes": ["The gap of these bands, 1.14 eV, is well under HSE06's, 2.06, but HSE06 can overstate the gaps of such compounds, so either may be the nearer.", "The magnetic cell is twice as large as the crystal's primitive cell. That folds the bands, so the next band can be the same one, brought from another wavevector.", "The remaining notes are on the crystal's structure and ground state.", "Without a U, the gap in r²SCAN of a compound with moments on an open d shell can be several times too narrow."]}, "run_times": {"this_property": ["r²SCAN single point with band energies, 7 runs (32 atoms, 80 k-points, spin-polarised): from 2.4 min (bands at 39 k-points) to 19 min (bands at 173 k-points) on 16 vCPUs (AMD EPYC), summing to 68 min.", "BoltzTraP2, band interpolation and Boltzmann transport (32 atoms, 18 bands, 416 irreducible k-points): 7 s on 4 vCPUs (AMD EPYC).", "Together these used 18 vCPU-hours."]}}